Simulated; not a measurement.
{"formula": "CoCuZnGa", "space_group": "P4mm", "property": "Bader charges", "method": {"name": "r²SCAN, with Bader's analysis of the density", "program": "our DFT code", "known_error": "In our tests on over 100 crystals, our DFT code's and VASP's mean charges of an element differed by 0.01 e in the median, and by about 0.3 e at most, in perchlorates, where our DFT code's match a calculation with all the electrons."}, "notes": ["A Bader charge is not an oxidation state: in a salt it's usually smaller, and in an alloy it also counts how the atoms share the space.", "Our own script averages the atoms' charges, and gives any maximum of the density on a bond between two like atoms of a non-metal or metalloid to those atoms.", "Electrons between the atoms, as in an electride, count as an atom's unless the density has a maximum there.", "The remaining notes are on the crystal's structure and ground state.", "r²SCAN puts the magnetic metals Cr, Fe and Co too low in energy beside many of their compounds, so one that has been made can seem unstable, most of all where that element is among its competing phases.", "r²SCAN can give a metal moments that are too large, or that the real one lacks, and can choose the wrong order."], "caution": "The crystal's structure or ground state is in some doubt; see the notes after the results.", "structure": {"cell": {"a": 2.945, "c": 5.673}, "sites": [["Co", "1a", 0, 0, 0], ["Cu", "1a", 0, 0, 0.4939], ["Zn", "1b", 0.5, 0.5, 0.7496], ["Ga", "1b", 0.5, 0.5, 0.2277]], "relaxed_in": "r²SCAN", "starting_structure": "a calculated one from the Alexandria database"}, "values": {"mean_charges_e": {"Co": -0.24, "Cu": -0.17, "Zn": 0.18, "Ga": 0.23}, "mean_basin_volumes_Å3": {"Co": 12.2, "Cu": 12.6, "Zn": 11.9, "Ga": 12.4}}, "ground_state": {"method": "r²SCAN", "program": "our DFT code", "energy_above_hull_meV_per_atom": 73, "magnetic_order": "antiferromagnetic"}, "notes_on_the_results": {"notes": ["The remaining notes are on the crystal's structure and ground state.", "In its magnetic order, a distortion strains the crystal by up to 2.9%, which is averaged out in the structure that is given."]}, "run_times": {"this_property": ["Our DFT code, r²SCAN single point with Bader charges (8 atoms, 882 k-points, spin-polarised): 46 s on 16 vCPUs (AMD EPYC)."]}}